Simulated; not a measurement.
{"material": "amorphous Nb₁O₁.₅₂N₀.₆₅ on 4H-SiC", "family": "amorphous insulators on GaN and silicon carbide", "design": {"channel": "4H-SiC", "host": "Nb", "guest": null, "share": 0.1, "nitrogen": 0.3}, "what": "band alignment of amorphous Nb₁O₁.₅₂N₀.₆₅ on 4H-SiC(0001)", "method": "The line-up is the mean of 10 stacks in r²SCAN, and the insulator's edges are the median of 6 vibrating cells in dielectric-dependent PBE0. All were quenched with the learned potential PET-MAD. The channel's edges are HSE06's, with spin–orbit coupling. The code is our DFT code, but for the channel's lattice and spin–orbit shift and the permittivity, which are VASP's. The interfaces are abrupt, with no interlayer. A stack has a gap if r²SCAN gives it over 0.3 eV at its one k-point. The others are averaged in, and the barriers are unsound if they are the majority. The optical permittivity is from r²SCAN in VASP.", "check_against_measurements": {"summary": "Barriers for holes were compared with 18 photoemission values from three groups, mostly of simple oxides on GaN. A change of insulator within one group's values was 0.63 eV off, against 1.03 eV for predicting no change, but among the metal oxides alone it was hardly better than predicting no change. Barriers for electrons failed the same check (1.6 eV off, no better than no change), and oxynitrides, the interface's own dipole and the other properties are unchecked.", "properties": {"barrier for holes": {"bar": "missed, with an error in a change of 0.63 eV, where 0.5 was allowed and predicting no change gives 1.03", "least_change_taken_as_resolved": "0.65 eV"}}, "failed": {"barrier for electrons": "an error in a change of 1.63 eV, against a bar of 0.50 and 1.60 for predicting no change"}}, "known_limit": "Against 12 measured cases on GaN and SiC, ten of this method's conduction edges were within about 0.8 eV, as often high as low. MgO's was about 3 eV too low, and that of an oxide of Al and Ti 1.5 eV too high. So a change in the barrier for electrons between insulators was no better than predicting none.", "caveats": ["By our own rule, a cell is partly crystallised if its cations' strongest Bragg peak is over half a perfect crystal's. Glassy ones have 0.15 to 0.4 of it, and some lie between.", "The hybrid's gaps of these glasses can miss those of real films by about 2 eV either way. Silica's is 9.9 eV against a measured 8.9 (Afanas'ev and Stesmans, 2000), and MgO's barriers on GaN are 2.3 eV for holes and 0.1 for electrons, against a measured 1.2 and 2.8 (Supardan and colleagues, 2019)."], "percent_of_stacks_with_a_gap": 90.0, "channel_gap_ev": 3.137, "values": {"electron_barrier_ev": -0.576, "hole_barrier_ev": 1.042, "insulator_gap_ev": 3.604}, "standard_errors_of_sampling": {"electron_barrier_ev": 0.084, "hole_barrier_ev": 0.098, "insulator_gap_ev": 0.08}, "partly_crystallised_but_counted_with_the_rest": {"stacks": "0 of 10", "cells_of_the_glass": "0 of 6"}, "definitions": "The barrier for holes is the channel's valence edge less the insulator's, and that for electrons is the insulator's conduction edge less the channel's. By our own rule, the glass's valence edge passes over one filled level for every 20 anions, which in oxides usually puts it 0.2 to 0.7 eV under the highest, and with nitrogen can put it further. Its conduction edge passes over up to as many empty levels that are spread over fewer than ten atoms.", "run_times": ["r²SCAN and HSE06 on the channel's crystal in our DFT code (8 atoms): 8 s on 16 vCPUs (Intel Xeon).", "melt, quench and vibrations of the glass with PET-MAD, 6 runs (102 atoms): 967 to 1,585 s each on 4 vCPUs (AMD EPYC, Intel Xeon).", "r²SCAN relaxation of the glass in our DFT code, 6 runs (102 atoms): 136 to 446 s each on 16 vCPUs (AMD EPYC).", "levels of the glass in our DFT code, once with HSE06 and twice with dielectric-dependent PBE0, 6 runs (102 atoms): 248 to 392 s each on 16 vCPUs (AMD EPYC).", "melt and quench of the insulator on the channel with PET-MAD, 10 runs (277 atoms): 1,302 to 1,869 s each on 16 vCPUs (AMD EPYC).", "r²SCAN relaxation of the stack in our DFT code, 10 runs (373 atoms): 352 to 1,340 s each on 16 vCPUs (AMD EPYC, Intel Xeon)."]}